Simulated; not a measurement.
{"formula": "TeO3", "space_group": "Pnna", "property": "refractive index and optical absorption", "method": {"name": "r²SCAN by independent particles, moved to HSE06's gap, without excitons, local fields, phonons or spin–orbit coupling", "program": "dft", "known_error": "In our tests on 54 crystals with direct gaps over 1.2 eV, it missed the refractive index measured below the gap by 3% on average, while Abbe numbers were about a quarter too high, and absorption near the edge was often only half the measured."}, "notes": ["If p, d or f levels of Te form a band edge, spin–orbit coupling mixes them, which can brighten a weak or forbidden transition, though not one that parity forbids, and can shrink the spread between polarisations.", "The onsets share the error of HSE06's gap. In our tests on 150 semiconductors to which it gave 1 to 4 eV, HSE06 missed the measured gap by 0.3 eV on average, and was up to about 1 eV too narrow in ionic ones.", "The remaining notes are on the crystal's structure and ground state.", "The gap in r²SCAN is typically 20 to 30% too narrow, by our tests."], "values": {"refractive_index_at_long_wavelengths": 1.92, "electronic_permittivity": 3.7, "refractive_index_at_589_nm": 1.97, "refractive_index_at_589_nm_by_polarisation": {"along a": 2.0, "along b": 1.93, "along c": 1.97}, "birefringence_at_long_wavelengths": 0.076, "birefringence_at_589_nm": 0.077, "abbe_number": 30, "onset_of_direct_absorption_at_1_per_μm_eV": 3.94, "onset_above_band_gap_eV": 0.64, "onset_of_direct_absorption_at_10_per_μm_eV": 4.65, "direct_absorption_at_589_nm_per_μm": 0, "efficiency_of_an_ideal_solar_cell_0.5_μm_thick_by_direct_absorption_percent": 0.1}, "structure": {"cell": {"a": 5.141, "b": 4.819, "c": 8.363}, "sites": [["Te", "4c", 0.25, 0, 0.0925], ["O", "4d", 0.1136, 0.25, 0.25], ["O", "8e", 0.065, 0.2133, 0.9266]], "relaxed_in": "r²SCAN", "starting_structure": "a calculated one from the Alexandria database"}, "ground_state": {"method": "r²SCAN", "program": "dft", "energy_above_hull_meV_per_atom": 42, "magnetic_order": "none"}, "notes_on_the_results": {"notes": ["Every transition is moved up by 1.11 eV, which makes the least direct gap 3.31 eV, as in HSE06. That is also its band gap.", "The transition across r²SCAN's least direct gap, at Γ, is forbidden or nearly so: its Kane energy 2|p|²/m is under 0.01 eV. The first transition at that point whose mean Kane energy is 1 eV or more lies 0.65 eV higher.", "Direct absorption that is under 1 per μm, but can still matter in a thick piece, begins at the least direct gap of 3.31 eV.", "Some polarisation reaches 1 per μm at 3.86 eV, and at 4.40 eV all of them do, a spread of 0.54 eV. By axis, it is first reached at 4.40 eV along a, 3.96 eV along b and 3.86 eV along c.", "Up to 10 eV, the mean ε₂, smoothed, has a peak of 2.3 at 5.6 eV.", "The remaining notes are on the crystal's structure and ground state.", "The crystal lies 42 meV per atom above another structure of this formula, a measured one (COD 7035629) in space group R-3c."]}, "run_times": {"this_property": ["HSE06 single point with band energies (16 atoms, 75 k-points, bands at 7 k-points): 27 s on 16 vCPUs (AMD EPYC).", "r²SCAN single point with independent-particle optics, 2 runs (16 atoms, 90 k-points): 10 s (1 k-point for the optics, 23 empty bands) and 3.0 min (46 empty bands) on 4 vCPUs (AMD EPYC).", "Together these used 20 vCPU-minutes."]}}